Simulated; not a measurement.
{"formula": "Na2TaNbTe4", "space_group": "P-6m2", "property": "relaxed structure and formation energy", "method": {"name": "r²SCAN+rVV10", "program": "our DFT code"}, "notes": ["A learned potential took the relaxation's first steps, and DFT finished it. No distortion of lower symmetry was looked for, except any that an order of spins or orbitals brings, so the crystal may be unstable against one.", "The values with spin–orbit coupling rest on a further run, with no atom moved. All the others leave it out. In our tests on six compounds, our DFT code and VASP differed by 0.01 eV per atom on average in the coupling's effect on the formation energy.", "The hull is built from a list of measured and predicted phases of these elements, in the same method. Most of those were relaxed by a learned potential and then loosely by DFT, which in a few left the potential's cell as it was.", "In our tests the cohesive energies of 22 transition metals missed by 0.4 eV per atom on average, and a compound carries its elements' errors in proportion.", "A label such as Te1 counts that element's sites, in the structure's order.", "The formation energy is relative to bcc Na, bcc Ta, bcc Nb and trigonal Te.", "Our list of phases has no other structure of this formula, so none was compared.", "Without spin–orbit coupling, a narrow gap in r²SCAN+rVV10 of a compound of Sb, Te, Hg or Tl can be too wide as well as too narrow.", "With spin–orbit coupling a gap in r²SCAN+rVV10 is usually too narrow, so it needn't be nearer the real one than the gap without."], "caution": "Some of these results are doubtful; see the notes after them.", "values": {"formation_energy_eV_per_atom": -0.697, "energy_above_hull_meV_per_atom": 26, "cohesive_energy_eV_per_atom": 4.12, "band_gap_eV": 0.58, "gap_is_direct": false, "least_direct_gap_eV": 0.84, "density_g_per_cm3": 6.91, "volume_Å3_per_atom": 24.93, "magnetic_order": "none", "formation_energy_with_spin_orbit_eV_per_atom": -0.687, "band_gap_with_spin_orbit_eV": 0.37, "least_direct_gap_with_spin_orbit_eV": 0.63, "dimensions_of_bonding": 3, "is_polar": false, "nearest_neighbours_Å": {"Ta–Te": 2.8, "Nb–Te": 2.81, "Na–Te": 3.14}, "neighbours": {"Na": "6 Te at 3.14 Å", "Ta": "6 Te at 2.80 Å [TaTe₆ trigonal prism]", "Nb": "6 Te at 2.81 Å [NbTe₆ trigonal prism]", "Te1": "3 Ta at 2.80 Å and 3 Na at 3.14 Å", "Te2": "3 Nb at 2.81 Å and 3 Na at 3.14 Å"}, "shortest_distances_of_other_pairs_Å": {"Na–Na": 3.79, "Ta–Ta": 3.79, "Nb–Nb": 3.79}, "lowest_mixture_of_other_formulas": [{"formula": "Na2Nb3Te6", "space_group": "P6_322", "share_of_atoms": 0.458, "formation_energy_eV_per_atom": -0.721, "structure_is_from": "our own calculations"}, {"formula": "Ta2Te3", "space_group": "C2/m", "share_of_atoms": 0.253, "formation_energy_eV_per_atom": -0.417, "structure_is_from": "the Materials Project"}, {"formula": "Na2Te", "space_group": "Fm-3m", "share_of_atoms": 0.25, "formation_energy_eV_per_atom": -1.104, "structure_is_from": "the Materials Project"}, {"formula": "Ta21Te13", "space_group": "P6mm", "share_of_atoms": 0.038, "formation_energy_eV_per_atom": -0.295, "structure_is_from": "the Materials Project"}], "energy_above_that_mixture_meV_per_atom": 26}, "structure": {"cell": {"a": 3.789, "c": 16.037}, "sites": [["Na", "2g", 0, 0, 0.2497], ["Ta", "1a", 0, 0, 0], ["Nb", "1b", 0, 0, 0.5], ["Te", "2h", "1/3", "2/3", 0.1094], ["Te", "2i", "2/3", "1/3", 0.3899]], "relaxed_in": "r²SCAN+rVV10", "before_relaxation": {"source": "a calculated one from the Open Quantum Materials Database", "space_group": "P-6m2", "cell": {"a": 3.796, "c": 16.219}, "sites": [["Na", "2g", 0, 0, 0.25], ["Ta", "1a", 0, 0, 0], ["Nb", "1b", 0, 0, 0.5], ["Te", "2h", "1/3", "2/3", 0.1093], ["Te", "2i", "2/3", "1/3", 0.3903]]}}, "notes_on_the_results": {"notes": ["With a gap as narrow as this crystal's, r²SCAN+rVV10 can put the wrong valley lowest, as it does in Ge.", "Through its 6 Te, Na shares faces with 1 Ta and 1 Nb, edges with 6 Na, and corners with 6 Ta and 6 Nb. Through its 6 Te, Ta shares faces with 2 Na, edges with 6 Ta, and corners with 12 Na. Through its 6 Te, Nb shares faces with 2 Na, edges with 6 Nb, and corners with 12 Na.", "No moments survive from a start with parallel spins.", "The band gap is indirect, from H to a point near k = (0.18, 0.17, 0). The least direct gap lies at H. Here k is in the reciprocal axes of the conventional cell."], "on_the_method": {"known_error": "On compounds with a large volume per atom in our tests, it missed measured formation enthalpies by 0.06 eV per atom and volumes by 1.7% on average. Its competing phases and elements may have used any of our builds. Put on one zero, their energies agreed within 0.13 meV per atom in nine of ten, but about one magnetic run in fifty ended in another state."}}, "run_times": {"relaxation_and_ground_state": ["The learned potential PET-MAD, first guess at the structure, which DFT may not use (8 atoms): 16 s on 4 vCPUs (AMD EPYC).", "Our DFT code, r²SCAN+rVV10 single point, 4 runs (8 atoms): from 15 s (98 k-points) to 25 s (400 k-points) on 4 vCPUs (Intel Xeon), summing to 85 s.", "Our DFT code, r²SCAN+rVV10 relaxation (8 atoms, 128 k-points, 6 steps): 28 s on 4 vCPUs (Intel Xeon).", "Our DFT code, r²SCAN+rVV10 single point with band energies, 3 runs (8 atoms, 128 k-points): from 15 s (bands at 14 k-points) to 37 s (bands at 79 k-points) on 4 vCPUs (Intel Xeon), summing to 73 s.", "Our DFT code, r²SCAN+rVV10+SOC single point with band energies, 2 runs (8 atoms, 98 k-points): 13 s (bands at 11 k-points) and 25 s (with a search for the band edges over many further k-points) on 16 vCPUs (Intel Xeon).", "Together these used 24 vCPU-minutes."]}}